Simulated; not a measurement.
{"formula": "Zr4CuSi", "space_group": "P4/mcc", "property": "electric field gradients and quadrupole couplings", "method": {"name": "r²SCAN", "program": "dft", "known_error": "In our tests on 74 crystals, none a known magnet or with a U, 83 quadrupole couplings lay typically 10% from the measured ones, but small ones can be far off, and in four salts with nearly degenerate d orbitals Fe's Mössbauer splittings were mostly 1.6 to 3 times too large."}, "notes": ["The gradients are for atoms at rest. Vzz is the tensor's principal value of largest size. A coupling is the size of eQVzz/h, for the isotope's tabulated quadrupole moment Q (Stone, IAEA, INDC(NDS)-0833, 2021).", "The gradients are those of the magnetic state, whose order, uneven filling of the orbitals or slight distortion can give a site a gradient or an asymmetry that the structure's symmetry forbids. Where it makes a site's atoms differ, the largest is given. An NQR line leaves out the hyperfine field of that order, which would split it."], "caution": "Some of these results are doubtful; see the notes after them.", "values": {"sites": {"Zr": {"Vzz_1e21_V_per_m2": 5.82, "asymmetry": 0.47, "isotope": "91Zr", "quadrupole_coupling_size_MHz": 24.8, "highest_NQR_line_MHz": 7.14}, "Cu": {"Vzz_1e21_V_per_m2": 1.81, "asymmetry": 0.0, "Vzz_axis": "along c (towards a neighbouring Cu)", "isotope": "63Cu", "quadrupole_coupling_size_MHz": 9.64, "highest_NQR_line_MHz": 4.82}, "Si": {"Vzz_1e21_V_per_m2": 4.51, "asymmetry": 0.0}}}, "structure": {"cell": {"a": 6.642, "c": 5.246}, "sites": [["Zr", "8m", 0.1569, 0.3455, 0], ["Cu", "2a", 0, 0, 0.25], ["Si", "2c", 0.5, 0.5, 0.25]], "relaxed_in": "r²SCAN", "starting_structure": "a calculated one from the Alexandria database"}, "ground_state": {"method": "r²SCAN", "program": "dft", "energy_above_hull_meV_per_atom": 38, "magnetic_order": "ferromagnetic", "kind_of_order_is_decided_in_this_method": false}, "notes_on_the_results": {"notes": ["By Löwdin's projections, Cu's d orbitals hold 9.64 electrons, and dxy + dx²−y² − (dxz + dyz)/2 − dz² is −0.01, with z along the axis of Vzz. These counts move charge from anions to cations, so they compare only between sites with like neighbours, and to about 0.03 electron. A positive imbalance makes Vzz more positive, but uneven p orbitals, which aren't counted, often outweigh it.", "At Zr and Si, a coarser mesh of k-points may change the gradient by up to a quarter, or by 0.04 × 10²¹ V/m² where it is small.", "The remaining notes are on the crystal's structure and ground state.", "The magnetic order is undecided, since the lowest states are too close to rank with confidence. DFT often gives a metal weak moments that the real one lacks, so this one's may not be real."]}, "run_times": {"this_property": ["r²SCAN single point with electric field gradients, 2 runs (12 atoms, spin-polarised): 37 s (384 k-points) and 42 s (784 k-points) on 16 vCPUs (AMD EPYC).", "r²SCAN single point (12 atoms, 384 k-points, spin-polarised): 44 s on 16 vCPUs (AMD EPYC).", "Together these used 33 vCPU-minutes."]}}